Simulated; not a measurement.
{"formula": "BaMoO4", "space_group": "I4_1/a", "property": "relaxed structure and ground state", "method": {"name": "PBE+D3", "program": "dft", "in_general": "The crystal is relaxed with density functional theory in a plane-wave PAW code, using PBE+D3, with spin. That is PBE, a GGA functional, with the D3(BJ) correction for dispersion forces. DFT starts from a learned potential's guess (PET-MAD or PET-OMat) where that lies near the starting structure, and from the starting structure too where the guess goes far. A few collinear magnetic orders are tried wherever a moment survives, and the relaxation keeps the starting symmetry unless such an order lowers it. All this is at 0 K, for perfectly ordered crystals, without zero-point energy, spin–orbit coupling or a Hubbard U."}, "structure": {"origin_choice": 2, "cell": {"a": 5.614, "c": 12.783}, "sites": [["Ba", "4a", 0, 0.25, 0.125], ["Mo", "4b", 0, 0.25, 0.625], ["O", "16f", 0.121, 0.0161, 0.7026]], "relaxed_in": "PBE+D3", "starting_structure": "a measured one from the Crystallography Open Database", "before_relaxation": {"space_group": "I4_1/a", "origin_choice": 2, "cell": {"a": 5.585, "c": 12.829}, "sites": [["Ba", "4a", 0, 0.25, 0.125], ["Mo", "4b", 0, 0.25, 0.625], ["O", "16f", 0.1146, 0.0217, 0.7]]}}, "values": {"volume_Å3_per_atom": 16.79, "density_g_per_cm3": 4.9, "formation_energy_eV_per_atom": -2.596, "band_gap_eV": 4.03, "least_direct_gap_eV": 4.03, "magnetic_order": "none"}, "measured": ["Measured at 298 K: a = 5.585 Å and c = 12.829 Å (Nogueira et al., Journal of Applied Crystallography, 2013; COD 2300459). The relaxed volume is 0.7% larger. In the measured cell, the relaxed fractional coordinates put every atom within 0.06 Å of its measured place."], "notes_on_the_results": {"notes": ["Relaxed BaMoO₄: space group I4_1/a, 12 atoms in the primitive cell, 16.79 Å³ per atom, 4.90 g/cm³", "Neighbours: Ba has 8 O (4 at 2.75 and 4 at 2.78 Å) [BaO₈ triangular dodecahedron]. Mo has 4 O at 1.78 Å [MoO₄ tetrahedron]. O has 1 Mo at 1.78 Å and 2 Ba at 2.75 and 2.78 Å. The shortest Ba–Mo distance is 3.97 Å.", "Formation energy: −2.596 eV per atom, from bcc Ba (space group Im-3m), bcc Mo (space group Im-3m) and O₂ molecules.", "Magnetism: no moments survive from a start with parallel spins.", "Band gap (PBE+D3): 4.03 eV, direct, at Γ."]}, "run_times": {"this_calculation": ["PBE+D3 single point, 2 runs (12 atoms): 4 s (200 k-points) and 9 s (4×4×4 k-mesh, spin-polarised) on 4 vCPUs (Intel Xeon).", "PBE+D3 relaxation (12 atoms, 4×4×4 k-mesh, 5 steps): 28 s on 4 vCPUs (Intel Xeon).", "PBE+D3 single point with band energies, 2 runs (12 atoms, 4×4×4 k-mesh): 2 s (bands at 3 k-points) and 7 s (bands at 44 k-points) on 4 vCPUs (Intel Xeon).", "s-dftd3, D3 dispersion energies at several volumes (12 atoms): 1 s on 4 vCPUs (AMD EPYC).", "Together these used 3.4 vCPU-minutes."]}}